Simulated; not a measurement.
{"formula": "MgSe", "space_group": "P6_3/mmc", "property": "effective masses", "method": {"name": "r²SCAN without spin–orbit coupling or phonons, as the bare bands' conductivity masses, averaged over each edge's carriers at 300 K", "program": "The DFT code and BoltzTraP2 26.3.1", "known_error": "In our tests against HSE06 with spin–orbit coupling, r²SCAN's mean masses were 8% off for the electrons of 12 semiconductors and 13% off for the holes of nine, which were mostly too light."}, "notes": ["A carrier's mass is the harmonic mean over directions.", "The distance to the next band is the least at one k-point, among the states within 0.1 eV of the edge.", "Spin–orbit coupling splits a degenerate valence top, and can make the holes' density-of-states mass lighter.", "The remaining notes are on the crystal's structure and ground state.", "The gap in r²SCAN is typically 20 to 30% too narrow, by our tests."], "caution": "The crystal's structure or ground state is in some doubt; see the notes after the results.", "structure": {"cell": {"a": 3.846, "c": 6.416}, "sites": [["Mg", "2a", 0, 0, 0], ["Se", "2c", "1/3", "2/3", 0.25]], "relaxed_in": "r²SCAN", "starting_structure": "a calculated one from the Alexandria database"}, "values": {"electron_mass_mₑ": 0.38, "electron_masses_by_direction_mₑ": {"in the ab plane": 0.44, "along c": 0.29}, "electron_density_of_states_mass_mₑ": 0.6, "effective_density_of_conduction_states_at_300_K_per_cm3": 1.2e+19, "conduction_bottom_at": "K", "distance_to_the_next_conduction_band_eV": 3.96, "hole_mass_mₑ": 1.4, "hole_masses_by_direction_mₑ": {"in the ab plane": 1.2, "along c": 2.6}, "hole_density_of_states_mass_mₑ": 3.1, "effective_density_of_valence_states_at_300_K_per_cm3": 1.4e+20, "valence_top_at": "Γ", "distance_to_the_next_valence_band_eV": 0.0}, "ground_state": {"method": "r²SCAN", "program": "dft", "energy_above_hull_meV_per_atom": 24, "magnetic_order": "none"}, "notes_on_the_results": {"notes": ["Two bands meet at the valence top.", "The remaining notes are on the crystal's structure and ground state.", "The crystal lies 24 meV per atom above another structure of this formula, one from the Materials Project in space group P6_3mc.", "Another structure of this formula, a measured one (COD 9008673) in space group Fm-3m, lies 12 meV per atom below the crystal."]}, "run_times": {"this_property": ["r²SCAN single point with band energies, 6 runs (4 atoms, 144 k-points): from 5 s (bands at 64 k-points) to 9 s (bands at 320 k-points) on 4 vCPUs (AMD EPYC), summing to 40 s.", "BoltzTraP2, band interpolation and Boltzmann transport (4 atoms, 6 bands, 531 irreducible k-points): 85 s on 4 vCPUs (Intel Xeon).", "Together these used 8.3 vCPU-minutes."]}}